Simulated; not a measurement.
{"formula": "Rb4GeBr6", "space_group": "R-3c", "property": "band gap", "method": {"name": "HSE06, without phonons or spin–orbit coupling, but for the values that name the coupling", "program": "dft"}, "notes": ["Coordinates of k are in the reciprocal axes of the conventional cell."], "values": {"band_gap_eV": 4.4, "gap_type": "indirect", "valence_top_at": "zone-boundary point k = (0, 0, 1.5)", "conduction_bottom_at": "Γ", "least_direct_gap_eV": 4.46, "least_direct_gap_at": "Γ", "band_gap_with_spin_orbit_eV": 4.36}, "structure": {"cell": {"a": 12.949, "c": 16.217}, "sites": [["Rb", "6a", 0, 0, 0.25], ["Rb", "18e", 0.3787, 0, 0.25], ["Ge", "6b", 0, 0, 0], ["Br", "36f", 0.0311, 0.1923, 0.399]], "relaxed_in": "r²SCAN+rVV10", "starting_structure": "a guess, made by putting other elements into another crystal's structure, and relaxing or resizing it with learned potentials"}, "ground_state": {"method": "r²SCAN+rVV10", "program": "dft", "energy_above_hull_meV_per_atom": 0, "band_gap_eV": 3.82, "magnetic_order": "none"}, "notes_on_the_results": {"notes": ["The gap with spin–orbit coupling is HSE06's, less the 0.04 eV that the coupling takes from the gap in r²SCAN on this structure."], "on_the_method": {"known_error": "In our tests on ten ionic halides to which it gave 4 to 6 eV, HSE06 was 1.1 to 2.6 eV narrower than the measured band gap."}}, "run_times": {"this_property": ["HSE06 single point with band energies (22 atoms, 2×2×2 k-mesh, bands at 1 k-point): 15 s on 16 vCPUs (AMD EPYC).", "r²SCAN single point, 2 runs (22 atoms): 12 s (3×3×3 k-mesh) and 21 s (54 k-points) on 4 vCPUs (Intel Xeon).", "r²SCAN single point with band energies, 2 runs (22 atoms, 3×3×3 k-mesh): 9 s (bands at 14 k-points) and 13 s (bands at 24 k-points) on 16 vCPUs (AMD EPYC).", "r²SCAN+SOC single point with band energies (22 atoms, 3×3×3 k-mesh, with a search for the band edges over many further k-points): 19 s on 16 vCPUs (AMD EPYC).", "Together these used 17 vCPU-minutes.", "Of these, the runs added for a study of the band edges with spin–orbit coupling (methods run: r²SCAN, r²SCAN+SOC) used 13 vCPU-minutes.", "A calculation may also rest on runs that weren't added for it."]}}